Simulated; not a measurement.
{"formula": "Ba4SbAsO", "space_group": "I4mm", "property": "band gap under pressure", "method": {"name": "r²SCAN+rVV10, from cells of slightly less and more volume with the shape and atoms relaxed, at 0 K", "program": "dft", "known_error": "In our tests of r²SCAN on nine mostly stiff crystals without moments, the gap's dE/d ln V was on average 1.0 eV from the measured one and its dE/dP 7 meV per GPa, though a soft crystal's error per GPa can be many times that."}, "notes": ["The slopes leave out spin–orbit coupling, which can change them.", "The remaining notes are on the crystal's structure and ground state.", "Without spin–orbit coupling, a narrow gap in r²SCAN+rVV10 of a compound of Sb, Te, Hg or Tl can be too wide as well as too narrow.", "With spin–orbit coupling a gap in r²SCAN+rVV10 is usually too narrow, so it needn't be nearer the real one than the gap without."], "values": {"gap_slope_with_pressure_meV_per_GPa": -44.3, "gap_slope_with_log_volume_eV": 1.73, "least_direct_gap_slope_with_log_volume_eV": 1.73, "hydrostatic_bulk_modulus_GPa": 39.0}, "structure": {"cell": {"a": 5.152, "c": 18.189}, "sites": [["Ba", "2a", 0, 0, 0], ["Ba", "2a", 0, 0, 0.3555], ["Ba", "4b", 0, 0.5, 0.163], ["Sb", "2a", 0, 0, 0.8051], ["As", "2a", 0, 0, 0.5342], ["O", "2a", 0, 0, 0.1422]], "relaxed_in": "r²SCAN+rVV10", "starting_structure": "a calculated one from the Open Quantum Materials Database"}, "ground_state": {"method": "r²SCAN+rVV10", "program": "dft", "energy_above_hull_meV_per_atom": 0, "band_gap_eV": 0.92, "band_gap_with_spin_orbit_eV": 0.78, "magnetic_order": "none"}, "notes_on_the_results": {"notes": ["With 2% less and more volume (steps of 0.02 in ln V), and the shape and atoms relaxed, the pressure changes by +0.82 and −0.75 GPa, which is a bulk modulus of 39.0 GPa. Each 1% of volume changes a by 0.32% and c by 0.36%.", "The r²SCAN+rVV10 gap changes by −35 meV when squeezed and by +34 meV when stretched, so dE/d ln V is 1.73 eV and dE/dP is −44.3 meV per GPa.", "The gap stays direct, so the least direct gap has nearly the same slope."]}, "run_times": {"this_property": ["r²SCAN+rVV10 relaxation in a fixed cell, 4 runs (7 atoms, 147 k-points): from 7 s (1 step) to 14 s (6 steps) on 16 vCPUs (AMD EPYC), summing to 45 s.", "r²SCAN+rVV10 relaxation in a fixed cell (7 atoms, 147 k-points, 2 steps): 26 s on 4 vCPUs (AMD EPYC).", "r²SCAN+rVV10 single point with band energies, 3 runs (7 atoms, bands at 18 k-points): from 11 s (75 k-points) to 14 s (100 k-points) on 4 vCPUs (AMD EPYC), summing to 38 s.", "Together these used 16 vCPU-minutes."]}}